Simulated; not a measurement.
{"formula": "Cu2SnSiAs4", "space_group": "I-4", "property": "orbital make-up of the electronic states", "method": {"name": "r²SCAN, with Löwdin's projections of the states", "program": "our DFT code", "known_error": "In our tests on 61 crystals, our DFT code and VASP agreed within 0.05 eV on a centre and 1 point on a share nine times in ten, but another choice of orbitals often changes a share by 10 to 60% of itself, and typically moves a centre by 0.1 eV, or by 0.3 for an early metal's d and 0.7 for a metal's p."}, "notes": ["Our DFT code projects the states on free atoms' orbitals, made orthogonal by Löwdin's method, and our own script averages over energy, so counts and shares are approximate.", "A shell's centre is the mean energy of the middle 80% of its filled states, over all its element's atoms, and its marks are the means around their 10% and 90% points. Its count includes its share of the bonds, so a formally empty shell has one too.", "Densities of states are of both spins, and are converged to about 5%, except beside narrow peaks and in dips. Those at the Fermi level are averaged over about 0.1 eV, so beside a steep edge they take in its tail.", "The rest of the states lies in shells that aren't named, such as most elements' outer s, or in no orbital, as between the atoms. Most metals' empty p shells aren't projected on, so their neighbours' counts and shares take in part of that weight.", "These states are calculated without spin–orbit coupling, which would split Sn 5p."], "structure": {"cell": {"a": 5.628, "c": 11.114}, "sites": [["Cu", "2a", 0, 0, 0], ["Cu", "2c", 0, 0.5, 0.25], ["Sn", "2b", 0, 0, 0.5], ["Si", "2d", 0, 0.5, 0.75], ["As", "8g", 0.2274, 0.2284, 0.1349]], "relaxed_in": "r²SCAN", "starting_structure": "a calculated one from the Open Quantum Materials Database"}, "values": {"filled_shells": {"Cu 3d": {"electrons_per_atom": 9.7, "centre_eV": -2.98, "lower_mark_eV": -3.9, "upper_mark_eV": -1.6}, "Sn 5s": {"electrons_per_atom": 1.4, "centre_eV": -7.7, "lower_mark_eV": -12.1, "upper_mark_eV": -3.9}, "Sn 5p": {"electrons_per_atom": 2.2, "centre_eV": null, "lower_mark_eV": null, "upper_mark_eV": -1.0}, "Si 3p": {"electrons_per_atom": 2.5, "centre_eV": null, "lower_mark_eV": null, "upper_mark_eV": -1.6}, "As 4s": {"electrons_per_atom": 1.7, "centre_eV": -11.02, "lower_mark_eV": -12.6, "upper_mark_eV": -4.6}, "As 4p": {"electrons_per_atom": 3.7, "centre_eV": -3.18, "lower_mark_eV": -6.3, "upper_mark_eV": -0.7}}, "states_at_the_fermi_level_per_eV_per_atom": 0.5, "mean_states_per_eV_per_atom_in_ranges_from_the_fermi_level": {"−1.5 to 0 eV": 0.52, "−0.3 to 0 eV": 0.39, "0 to 0.3 eV": 0.54, "0 to 1.5 eV": 0.17}, "shares_at_the_fermi_level_percent": {"As 4p": 65, "Cu 3d": 19, "Sn 5p": 5, "As 4s": 3, "Si 3p": 2, "the rest": 5}, "states_at_the_fermi_level_per_eV_per_atom_of_its_element": {"Cu 3d": 0.38, "Sn 5s": 0.018, "Sn 5p": 0.22, "Si 3p": 0.085, "As 4s": 0.028, "As 4p": 0.65}}, "ground_state": {"method": "r²SCAN", "program": "our DFT code", "energy_above_hull_meV_per_atom": 46, "magnetic_order": "none"}, "notes_on_the_results": {"notes": ["Part of Sn 5p lies far down, among the s bands, which pull its lower mark down to −11.5 eV, and can pull its centre too, which comes out at −4.10 eV, so neither is given as a value.", "Part of Si 3p lies far down, among the s bands, which pull its lower mark down to −11.5 eV, and can pull its centre too, which comes out at −5.02 eV, so neither is given as a value.", "Energies are from the Fermi level, and states are counted down to −12 eV, or −17 for Sn 5s, Sn 5p, Si 3p, As 4s and As 4p. A shell may have gaps between its marks, so its centre is a mean and needn't be a level. Weight in a distant band can pull a mark far out, and the centre too.", "Within 1.5 eV of the Fermi level the density of states, per eV and atom and averaged over about 0.1 eV, is highest (0.75) at −0.95 eV. Unaveraged, it is under 0.002, as in a gap or a very light band, from about +0.86 to +1.41 eV."]}, "run_times": {"this_property": ["Our DFT code, r²SCAN single point with density of states (8 atoms, 7×7×7 k-mesh, 13×13×13 k-mesh for the density of states): 31 s on 16 vCPUs (AMD EPYC)."]}}